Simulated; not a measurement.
{"formula": "Ta2Pd9Au", "space_group": "P4/mmm", "property": "Bader charges", "method": {"name": "r²SCAN, with Bader's analysis of the density", "program": "our DFT code", "known_error": "In our tests on over 100 crystals, our DFT code's and VASP's mean charges of an element differed by 0.01 e in the median, and by about 0.3 e at most, in perchlorates, where our DFT code's match a calculation with all the electrons."}, "notes": ["Sites are numbered by element in the order of the structure's list, and are given only where an element's atoms differ by 0.05 e or more.", "A Bader charge is not an oxidation state: in a salt it's usually smaller, and in an alloy it also counts how the atoms share the space.", "Our own script averages the atoms' charges, and gives any maximum of the density on a bond between two like atoms of a non-metal or metalloid to those atoms.", "Electrons between the atoms, as in an electride, count as an atom's unless the density has a maximum there.", "The values leave out spin–orbit coupling."], "structure": {"cell": {"a": 3.942, "c": 11.857}, "sites": [["Ta", "2g", 0, 0, 0.3262], ["Pd", "1c", 0.5, 0.5, 0], ["Pd", "2e", 0, 0.5, 0.5], ["Pd", "2h", 0.5, 0.5, 0.3388], ["Pd", "4i", 0, 0.5, 0.1763], ["Au", "1a", 0, 0, 0]], "relaxed_in": "r²SCAN", "starting_structure": "a calculated one from the Alexandria database"}, "values": {"mean_charges_e": {"Ta": 1.63, "Pd": -0.33, "Au": -0.26}, "charges_of_unlike_sites_e": {"Pd1": -0.02, "Pd2": -0.48, "Pd3": -0.46, "Pd4": -0.28}, "mean_basin_volumes_Å3": {"Ta": 12.8, "Pd": 15.6, "Au": 18.0}}, "ground_state": {"method": "r²SCAN", "program": "our DFT code", "energy_above_hull_meV_per_atom": 1, "magnetic_order": "none"}, "run_times": {"this_property": ["Our DFT code, r²SCAN single point with Bader charges (12 atoms, 486 k-points): 36 s on 4 vCPUs (AMD EPYC)."]}}